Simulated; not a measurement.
{"formula": "Sc2NiAu3", "space_group": "P4mm", "property": "Bader charges", "method": {"name": "r²SCAN, with Bader's analysis of the density", "program": "our DFT code", "known_error": "In our tests on over 100 crystals, our DFT code's and VASP's mean charges of an element differed by 0.01 e in the median, and by about 0.3 e at most, in perchlorates, where our DFT code's match a calculation with all the electrons."}, "notes": ["Sites are numbered by element in the order of the structure's list, and are given only where an element's atoms differ by 0.05 e or more.", "A Bader charge is not an oxidation state: in a salt it's usually smaller, and in an alloy it also counts how the atoms share the space.", "Our own script averages the atoms' charges, and gives any maximum of the density on a bond between two like atoms of a non-metal or metalloid to those atoms.", "Electrons between the atoms, as in an electride, count as an atom's unless the density has a maximum there.", "The values leave out spin–orbit coupling."], "values": {"mean_charges_e": {"Sc": 1.65, "Ni": -0.47, "Au": -0.94}, "charges_of_unlike_sites_e": {"Au1": -0.91, "Au2": -1.07, "Au3": -0.85}, "mean_basin_volumes_Å3": {"Sc": 10.2, "Ni": 15.9, "Au": 22.4}}, "structure": {"cell": {"a": 3.462, "c": 8.644}, "sites": [["Sc", "1a", 0, 0, 0], ["Sc", "1b", 0.5, 0.5, 0.4796], ["Ni", "1a", 0, 0, 0.3267], ["Au", "1a", 0, 0, 0.6429], ["Au", "1b", 0.5, 0.5, 0.1668], ["Au", "1b", 0.5, 0.5, 0.8306]], "relaxed_in": "r²SCAN", "starting_structure": "a calculated one from the Open Quantum Materials Database"}, "ground_state": {"method": "r²SCAN", "program": "our DFT code", "energy_above_hull_meV_per_atom": 75, "magnetic_order": "none"}, "run_times": {"this_property": ["Our DFT code, r²SCAN single point with Bader charges (6 atoms, 784 k-points): 44 s on 4 vCPUs (Intel Xeon)."]}}